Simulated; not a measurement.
{"formula": "B2CS", "space_group": "I-42d", "property": "point defect", "of": {"defect": "Be on B's site"}, "method": {"name": "DD-RSH-CAM supercell at one k-point, with the atoms held where r²SCAN left them after a search in PBEsol, and corrected for its size", "program": "VASP 6.6.1, with our DFT code for the band gap and the permittivities, and pydefect 0.10.1 for the correction", "known_error": "Four deep acceptors' levels were 0.4 to 1.2 eV deeper than measured."}, "notes": ["Charges from +1 to −1 were calculated, in a supercell of 96 atoms whose images lie 9.7 Å apart. There, at one mean-value k-point, away from Γ, VASP relaxed nine defect structures with PBEsol, and then, with r²SCAN, the best at each charge that the defect held. A relaxation stops, often at its first step in the second functional, once it is predicted to gain under 4 meV more in the first or 8 meV in the second, and that gain is counted. One that runs out of steps may have up to 50 meV left. The size correction (after Kumagai and Oba) uses a static permittivity of 8.2 to 9.3 by axis.", "Only the nearest neighbours are listed, so longer bonds may be left out.", "The remaining notes are on the crystal's structure and ground state.", "The gap in r²SCAN is typically 20 to 30% too narrow, by our tests."], "caution": "Some of these results are doubtful; see the notes after them.", "structure": {"cell": {"a": 4.149, "c": 8.201}, "sites": [["B", "8d", 0.1853, 0.25, 0.125], ["C", "4a", 0, 0, 0], ["S", "4b", 0, 0, 0.5]], "relaxed_in": "r²SCAN", "starting_structure": "a calculated one from the Alexandria database"}, "values": {"host_band_gap_eV": 2.31, "stable_charges": [0, -1], "transition_levels": [{"charges": "0/-1", "above_valence_band_eV": null, "below_conduction_band_eV": null}]}, "ground_state": {"method": "r²SCAN", "program": "our DFT code", "energy_above_hull_meV_per_atom": 75, "magnetic_order": "none"}, "notes_on_the_results": {"notes": ["VASP then ran DD-RSH-CAM on two of the defect's structures and on the perfect cell, with the atoms held. Those are the states that were stable in r²SCAN or might become so, and the hybrid hasn't tested any other charge. The valence-band top is the perfect cell's highest level, moved by r²SCAN's step from its k-point to the true top, and the gap of 2.3 eV is DD-RSH-CAM's by our DFT code. DD-RSH-CAM's share of exact exchange falls from 100% at short range to 14% at long range, which is the inverse of the crystal's electronic permittivity, and is half way between at 0.3 Å.", "A carrier that is widely spread in r²SCAN isn't shown to be localised in the hybrid. In so small a cell its exchange with itself and the size correction then make its level too deep, so that isn't settled. In our tests such acceptors came out 0.15 to 0.35 eV deeper than measured.", "As the Fermi level rises through the gap, the defect's charge goes from 0 to −1. (0/−1) isn't settled, and came out 0.32 eV above the valence-band top and 1.99 eV below the conduction-band bottom. No positive state was found to be stable in the gap.", "Counting from the valence-band top, the study from r²SCAN's energies, in HSE06's gap of 2.2 eV, has (0/−1) shallow, about 0.072 eV from the valence-band top by a hydrogen-like model.", "At a charge of −1, it has 2 C at 1.77 Å and 2 S at 2.04 Å, where B had 2 C at 1.65 Å and 2 S at 1.96 Å. At a charge of 0, with one unpaired electron, it has 2 C at 1.77 to 1.84 Å and 2 S at 2.01 Å, where B had 2 C at 1.65 Å and 2 S at 1.96 Å."]}, "run_times": {"this_property": ["Our DFT code, r²SCAN DFPT permittivity and Born charges with their ground state (8 atoms, 200 k-points, 11×11×11 k-mesh for the density and further k-points of its own for the field's response): 34 s on 4 vCPUs (AMD EPYC).", "Our DFT code, RPA@r²SCAN dielectric matrix at one q-point with its ground state (8 atoms, 9 k-points, 634 empty bands, 150 eV screening cutoff): 8 s on 4 vCPUs (Intel Xeon).", "Our DFT code, DD-RSH-CAM single point (8 atoms, 147 k-points): 59 s on 16 vCPUs (AMD EPYC).", "Our DFT code, DD-RSH-CAM's screened stand-in single point with band energies (8 atoms, 147 k-points, bands at 1 k-point): 3.0 min on 16 vCPUs (Intel Xeon).", "Our DFT code, r²SCAN single point (8 atoms, 128 k-points): 4 s on 4 vCPUs (Intel Xeon).", "Our DFT code, HSE06 single point with band energies (8 atoms, 147 k-points, bands at 1 k-point): 2.6 min on 16 vCPUs (Intel Xeon).", "Our DFT code, r²SCAN single point with band energies (8 atoms, 245 k-points, bands at 4 k-points): 5 s on 4 vCPUs (Intel Xeon).", "Our DFT code, r²SCAN DFPT Γ-point phonons, permittivity and Born charges with their ground state (8 atoms, 200 k-points, 11×11×11 k-mesh for the density and further k-points of its own for the field's response): 18 s on 16 vCPUs (AMD EPYC).", "pydefect, finite-size charge corrections, 14 runs: 2 to 3 s each on 4 vCPUs, summing to 31 s.", "Its runs, timed or not, include those on the perfect crystal, and the semilocal search for the defect's structures."]}}